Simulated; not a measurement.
{"material": "amorphous Ge₄₀Si₇Se₅₃", "family": "chalcogenide glasses", "design": {"Ge": 40, "As": 0, "Sb": 0, "Si": 7, "Ga": 0, "chalcogens": {"Se": 100}}, "nominal_atomic_percent": {"Ge": 40, "Si": 7, "Se": 53.0}, "method": "A learned potential (a NEP fitted to r²SCAN-D3) cooled 16 melts of about 400 atoms from 1400 K at 0.5 K/ps in LAMMPS. The melts were cooled under 0.1 GPa, which was then released. The densities and neighbours are the potential's, at 300 K, over the 16 that stayed amorphous. The mean coordination counts an atom's neighbours, which lie within 1.18 times the sum of the covalent radii. The neighbours are counted in the same way. The rest are means over small cells, which the potential quenched faster. r²SCAN-D3 in the DFT code relaxed the atoms without spin, in a cell whose volume the potential had set, and HSE06 was run on the result. A gap lies between a cell's highest filled and lowest empty levels at Γ. The gap without tail states leaves about four orbitals per hundred atoms out of each band. The formation energy is from the elements' crystals, with no correction. The quench is many orders of magnitude faster than any real melt's, and the glass has no hydrogen or pores, so a deposited film may be denser or lighter. This composition may crystallise or unmix when it is really melted. In tests r²SCAN-D3 lowered the potential's resting cells by 20 to 75 meV/atom, so the potential's structures are approximate.", "check_against_measurements": {"summary": "This method's density was compared with 44 bulk chalcogenide glasses. It was 5% low on average and 12% low at worst, and a change between any two was off by 4.4% (root mean square). Between like glasses of one series it did no better than keeping the volume of an atom constant. The error follows the composition, for a reason that is unchecked. Ge–As–Se glasses with at most 25% Ge and at least 60% Se were 6 to 10% too light and GeS₂ 12%, while selenides with 33 to 40% Ge were within 2%, glasses with Ga within about 3%, and tellurides 0 to 5% too light. The number density is the same quantity over the known mean mass, so it has the same errors. No deposited film was compared, and nor was any gap, formation energy or coordination number.", "properties": {"density": {"bar": "met", "least_change_taken_as_resolved": "13%"}, "number density": {"bar": "met", "least_change_taken_as_resolved": "13%"}}}, "density_g_per_cm3": {"mean": 4.387, "standard_error": 0.011}, "atoms_per_nm3": {"mean": 36.254, "standard_error": 0.087}, "mean_coordination": {"mean": 2.954, "standard_error": 0.005}, "formation_energy_ev_per_atom": {"mean": -0.174, "standard_error": 0.002}, "r2scan_gap_ev": {"mean": 1.014, "standard_error": 0.038}, "r2scan_gap_without_tail_states_ev": {"mean": 1.605, "standard_error": 0.031}, "hse06_gap_ev": {"mean": 1.351, "standard_error": 0.05}, "hse06_gap_without_tail_states_ev": {"mean": 1.997, "standard_error": 0.035}, "each_glass_density_g_per_cm3": [4.426, 4.479, 4.376, 4.375, 4.333, 4.361, 4.336, 4.422, 4.391, 4.335, 4.407, 4.368, 4.439, 4.366, 4.423, 4.355], "neighbours": {"Ge": {"Ge": {"number": 1.114, "distance_angstrom": 2.555}, "Si": {"number": 0.011, "distance_angstrom": 2.412}, "Se": {"number": 2.437, "distance_angstrom": 2.51}}, "Si": {"Ge": {"number": 0.062, "distance_angstrom": 2.412}, "Si": {"number": 0.013, "distance_angstrom": 2.362}, "Se": {"number": 3.924, "distance_angstrom": 2.294}}, "Se": {"Ge": {"number": 1.839, "distance_angstrom": 2.51}, "Si": {"number": 0.518, "distance_angstrom": 2.294}}}, "small_cells": {"asked": 6, "relaxed": 6, "with_hse06": 6, "whose_relaxation_ended_early": 0, "with_crystalline_order": 0}, "run_times": ["a learned potential's quench at 0.5 K/ps in LAMMPS, 4 melts to a run, 4 runs (400 atoms): 7,090 to 7,189 s each on 4 vCPUs (AMD EPYC).", "a learned potential's quench of 6 small cells in LAMMPS (80 atoms): 209 s on 4 vCPUs (AMD EPYC).", "r²SCAN-D3 relaxation, 6 runs (79 to 81 atoms): 82 to 441 s each on 16 vCPUs (AMD EPYC, Intel Xeon).", "r²SCAN-D3 single point, 6 runs (79 to 81 atoms): 16 to 42 s each on 16 vCPUs (Intel Xeon).", "HSE06 single point, 6 runs (79 to 81 atoms): 170 to 481 s each on 16 vCPUs (AMD EPYC, Intel Xeon)."]}